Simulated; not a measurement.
{"what": "The least recoil energy that knocks Cl off a surface, as in sputtering and in the ion step of plasma atomic layer etching", "surface": "hydroxylated α-Al₂O₃(0001), with 15.3 bridging OH per nm², then modified (added HCl: 1 in the cell, or 0.7 per nm²)", "kick": "It's given to the Cl atom, along the outward normal.", "series": "Other records change the material, its ending, the modifier, its coverage, the kicked atoms or the angle.", "method": "Born–Oppenheimer molecular dynamics in plane-wave PAW DFT, with r²SCAN in VASP, a cutoff of 400 eV and no dipole correction. It has Γ alone, Gaussian smearing of 0.08 eV, whose free energy it follows, and the PAW files Al, Cl, H and O.", "search": "The kicked atoms are given one common velocity, and the rest start still, at 0 K. Velocity Verlet moves them on VASP's forces, with no thermostat and a time step that keeps each move under about 0.1 Å. As bonds stretch, the electrons are solved again from spin-polarised starts, and a lower state is taken. A trial near the threshold then goes back to about where that state became the lower. The energy that it still gains is added to the outward motion of the kicked atoms and their ligands. A trial ends once the leading atom has turned back, or has come clear, with whatever it carries, by 2.5 Å more than the covalent radii's sum and at least 4 Å, or by 0.8 Å less once it's over the whole slab and pulled by under 0.2 eV/Å. One that does neither in 1.6 ps or 700 steps, or that nears the slab's next image, counts as not leaving. One that is clear counts as leaving if it has energy to spare. That is its kinetic energy along the normal, less the binding that remains and the numerical drift of the total energy, of which a hot molecule, or one with atoms that weren't kicked, is charged only its rise's share. The binding comes from the slab and the fragment calculated apart, each neutral and as it stands. Kicks are tried until one that takes it off and one that doesn't lie within 6%. That assumes that a stronger kick never does less, which can fail where the atom runs into others or can take them with it. Where that seemed likely, a weaker kick was tried too.", "limits": "This is one site and one direction, and counts only the first flight. What leaves is taken to be neutral, and the electrons stay in their lowest state that was found. Their total spin is free to change, which a real flight may be too quick for, and would then cost more. There are no vibrations, which would spread the threshold, and no spin–orbit coupling, which would lower it for a heavy open-shell atom. It isn't the ion energy at which sputtering begins, since an ion passes on only part of its energy, and that has to be turned outwards.", "check_against_measurements": "Three thresholds in r²SCAN were checked against electron-beam damage. A threshold's largest part is the energy to free an atom, which was checked by 24 elements' cohesive energies, without zero-point or spin–orbit terms. In r²SCAN those are a mean of 0.36 eV (6%) off, and the differences between elements 0.51 eV (25%), of which 94% have the right sign. The three thresholds meet the marks that were set beforehand, and those differences miss theirs, of 20%. Neither check has a surface of this sort, so it's unchecked.", "slab": "Al₄₉ClH₂₂O₈₄, over 137 Å². The slab was cut from the bulk crystal, with 4 Al–O₃–Al layers, of which the lowest is held. Each outer Al was replaced by three H. Its back is bare and relaxed. The modified layer is the lowest, in r²SCAN+rVV10 in our DFT code, of those that learned potentials proposed after 4,438 trial structures. A plasma leaves a layer that is less ordered, and often thicker. Its lattice is r²SCAN+rVV10's, from our DFT code. Its free atoms were relaxed in r²SCAN in VASP, to a largest force of 0.03 eV/Å.", "threshold_in_r²SCAN": {"eV": 5.81, "between_eV": [5.767, 6.084], "found": "where the spare energy vanishes, by interpolation", "the_Cl_leaves_just_above_it_as": "Cl", "ratio_to_the_frozen_removal_energy": 1.05}, "the_kicked_atoms": {"about": "In r²SCAN, before the kick. Bonds are judged by distance, up to 1.25 times the covalent radii's sum, but none is counted between a compound's cations, and only one for an H on a non-metal. Bader's charges scatter by about 0.1 e between like atoms.", "kicked_mass_Da": 35.5, "depth_of_the_Cl_under_the_highest_atom_Å": 0.0, "bonds_to_the_rest_Å": "none", "nearest_contact": "Cl–H, at 1.76 Å. With no bond by that rule, it may still be held by its charge or by hydrogen bonds.", "Bader_charges_e": {"the_kicked_Cl": -0.75}, "the_slab's_gap_on_these_k_points_eV": 5.44}, "frozen_removal_energy": {"about": "The energy to take the kicked atoms far away with every atom frozen, theirs and the slab's, as single points on the r²SCAN structure. The slab and the free atoms are each neutral, and each the lowest that a few starting spins led to. The other methods start from r²SCAN's electronic states, and only rVV10 has long-range dispersion. Nothing relaxes, so it's more than a desorption energy.", "eV": {"r²SCAN": 5.52, "r²SCAN+rVV10": 5.57, "PBEsol": 5.69, "RPBE": 5.24, "HSE06": 5.53}, "the_methods": "agree that it costs energy", "spread_eV": 0.45, "spread_%_of_r²SCAN's": 8.1, "moments_in_r²SCAN_μB": {"free Cl": 1, "the slab that is left": 1.0}}, "trials_in_r²SCAN": [{"kick_eV": 2.884, "outcome": "Cl comes clear, but would fall back", "after_fs": 105, "steps_calculated": 70, "highest_rise_Å": 2.52, "kinetic_energy_along_the_normal_eV": 0.22, "binding_that_remains_eV": 3.17, "spare_eV": -2.98, "drift_of_the_total_energy_%_of_the_kick": 1.0}, {"kick_eV": 5.767, "outcome": "Cl comes clear, but would fall back", "after_fs": 54, "steps_calculated": 36, "highest_rise_Å": 2.58, "kinetic_energy_along_the_normal_eV": 3.11, "binding_that_remains_eV": 3.08, "spare_eV": -0.04, "drift_of_the_total_energy_%_of_the_kick": 1.2}, {"kick_eV": 6.084, "outcome": "Cl leaves", "after_fs": 51, "steps_calculated": 34, "highest_rise_Å": 2.54, "kinetic_energy_along_the_normal_eV": 3.45, "binding_that_remains_eV": 3.1, "spare_eV": 0.29, "drift_of_the_total_energy_%_of_the_kick": 1.0}, {"kick_eV": 8.034, "outcome": "Cl leaves", "after_fs": 42, "steps_calculated": 29, "highest_rise_Å": 2.53, "kinetic_energy_along_the_normal_eV": 5.42, "binding_that_remains_eV": 3.08, "spare_eV": 2.27, "drift_of_the_total_energy_%_of_the_kick": 0.9}], "the_slowest_flight_that_left": {"about": "In r²SCAN, after the kick of 6.084 eV. The rise, the kinetic energy and the pull are along the normal, for the centre of mass of the kicked atoms with any ligands that hung on them, less any that have broken away. Their moment is that within the PAW spheres, which hold only part of it.", "columns": ["fs", "rise_Å", "kinetic_energy_eV", "the_cell's_potential_energy_eV", "pull_back_eV_per_Å", "moment_μB"], "rows": [[10.3, 0.58, 5.51, 0.56, 1.41, 0.0], [19.3, 1.06, 4.85, 1.18, 1.26, 0.0], [28.3, 1.51, 4.33, 1.71, 1.07, 0.0], [38.8, 2.0, 3.86, 2.21, 0.85, 0.0], [50.8, 2.54, 3.45, 2.62, 0.67, 0.0]], "hardest_pull_eV_per_Å": 1.41, "at_a_rise_of_Å": 0.74, "as_Cl_comes_clear": {"angle_from_the_normal_deg": 2, "kinetic_energy_of_its_sideways_motion_eV": 0.0, "kinetic_energy_of_the_slab_eV": 0.07, "largest_move_of_an_atom_of_the_slab_Å": 0.28}}, "least_energy_of_a_particle_that_could_give_the_kick": {"about": "By the kinematics of one elastic head-on collision, from the r²SCAN threshold. They hold only for one direct hit from behind the atom, as by an electron that has crossed a thin foil, and aren't thresholds for a plasma's ions.", "an_ion_eV": {"He": 15.9, "Ne": 6.28, "Ar": 5.83, "Kr": 6.95, "Xe": 8.67}, "an_electron_keV": 86.5}, "tests_of_the_method": {"The frozen removal energy in r²SCAN on a shifted 2×2 mesh": {"eV": 5.54, "difference_eV": 0.02, "difference_%": 0.3}}, "structure": {"about": "In Å, with atoms counted from 0.", "cell": [[12.576, 0.0, 0.0], [-6.288, 10.891, 0.0], [0.0, 0.0, 23.2]], "symbols": ["Al", "Al", "Al", "Al", "Al", "Al", "Al", "O", "O", "O", "O", "O", "O", "O", "O", "O", "O", "O", "O", "O", "O", "O", "O", "O", "O", "O", "O", "O", "Al", "Al", "Al", "Al", "Al", "Al", "Al", "Al", "Al", "Al", "Al", "Al", "Al", "Al", "O", "O", "O", "O", "O", "O", "O", "O", "O", "O", "O", "O", "O", "O", "O", "O", "O", "O", "O", "O", "O", "Al", "Al", "Al", "Al", "Al", "Al", "Al", "Al", "Al", "Al", "Al", "Al", "Al", "Al", "O", "O", "O", "O", "O", "O", "O", "O", "O", "O", "O", "O", "O", "O", "O", "O", "O", "O", "O", "O", "O", "Al", "Al", "Al", "Al", "Al", "Al", "Al", "Al", "Al", "Al", "Al", "Al", "Al", "Al", "O", "O", "O", "O", "O", "O", "O", "O", "O", "O", "O", "O", "O", "O", "O", "O", "O", "O", "O", "O", "O", "H", "H", "H", "H", "H", "H", "H", "H", "H", "H", "H", "H", "H", "H", "H", "H", "H", "H", "H", "H", "H", "H", "Cl"], "positions": [[0.001, 0.0, 2.0], [-0.897, 4.668, 2.0], [-1.796, 9.335, 2.0], [3.594, 3.112, 2.0], [2.696, 7.78, 2.0], [8.085, 1.556, 2.0], [7.187, 6.224, 2.0], [-3.37, 9.925, 2.137], [2.019, 3.702, 2.137], [1.121, 8.369, 2.137], [6.511, 2.146, 2.137], [5.612, 6.814, 2.137], [11.002, 0.59, 2.137], [-2.472, 5.258, 2.137], [3.871, 1.453, 2.137], [2.972, 6.121, 2.137], [2.074, 10.788, 2.137], [7.464, 4.565, 2.137], [6.565, 9.233, 2.137], [-0.621, 3.009, 2.137], [-1.519, 7.677, 2.137], [1.299, 1.069, 2.137], [0.401, 5.737, 2.137], [-0.498, 10.404, 2.137], [4.892, 4.181, 2.137], [3.994, 8.848, 2.137], [9.383, 2.625, 2.137], [-4.091, 7.293, 2.137], [0.899, 2.594, 3.002], [0.001, 7.261, 3.002], [5.39, 1.038, 3.002], [4.492, 5.705, 3.002], [3.594, 10.373, 3.002], [8.984, 4.149, 3.002], [-4.49, 8.817, 3.002], [2.696, 0.519, 3.278], [1.797, 5.187, 3.277], [0.898, 9.852, 3.278], [6.287, 3.632, 3.275], [5.391, 8.298, 3.277], [10.782, 2.075, 3.276], [-2.694, 6.743, 3.279], [0.613, 4.043, 4.276], [-0.284, 8.713, 4.278], [5.109, 2.488, 4.281], [4.206, 7.158, 4.276], [9.599, 0.935, 4.278], [8.697, 5.598, 4.28], [-4.774, 10.267, 4.277], [-0.216, 1.62, 4.28], [-1.115, 6.288, 4.28], [4.278, 0.065, 4.28], [3.374, 4.734, 4.273], [2.479, 9.402, 4.28], [7.87, 3.176, 4.279], [6.972, 7.844, 4.278], [2.297, 2.114, 4.274], [1.397, 6.784, 4.276], [6.789, 0.562, 4.28], [5.892, 5.227, 4.275], [4.993, 9.895, 4.277], [10.38, 3.669, 4.28], [-3.092, 8.337, 4.279], [-6.283, 10.888, 5.154], [-0.895, 4.666, 5.153], [-1.795, 9.334, 5.156], [3.587, 3.111, 5.151], [2.692, 7.778, 5.154], [8.088, 1.555, 5.137], [7.185, 6.225, 5.156], [0.896, 2.591, 5.612], [-0.004, 7.26, 5.613], [5.386, 1.039, 5.615], [4.482, 5.717, 5.602], [3.598, 10.366, 5.608], [8.984, 4.152, 5.604], [-4.491, 8.814, 5.615], [-0.625, 3.231, 6.464], [-1.521, 7.901, 6.468], [3.869, 1.677, 6.463], [2.966, 6.345, 6.459], [8.357, 0.114, 6.456], [7.461, 4.771, 6.468], [6.564, 9.453, 6.464], [1.115, 0.961, 6.468], [0.215, 5.628, 6.465], [-0.679, 10.302, 6.471], [4.686, 4.078, 6.437], [3.808, 8.74, 6.466], [9.193, 2.521, 6.483], [8.3, 7.177, 6.47], [2.2, 3.584, 6.467], [1.302, 8.256, 6.47], [6.709, 2.048, 6.483], [5.8, 6.699, 6.459], [11.187, 0.477, 6.466], [-2.289, 5.143, 6.469], [-3.185, 9.811, 6.47], [2.699, 0.517, 7.4], [1.801, 5.18, 7.393], [0.896, 9.843, 7.403], [6.234, 3.655, 7.338], [5.393, 8.291, 7.394], [10.798, 2.071, 7.394], [-2.691, 6.739, 7.401], [12.559, 0.014, 7.727], [-0.914, 4.69, 7.724], [-1.82, 9.354, 7.731], [3.576, 3.124, 7.732], [2.674, 7.794, 7.727], [8.091, 1.526, 7.686], [7.166, 6.236, 7.737], [2.457, 1.998, 8.619], [1.547, 6.664, 8.609], [6.952, 0.473, 8.613], [6.046, 5.091, 8.565], [5.142, 9.777, 8.61], [-2.055, 3.561, 8.605], [-2.946, 8.218, 8.61], [-4.767, 10.437, 8.573], [0.62, 4.209, 8.57], [-0.278, 8.895, 8.579], [5.143, 2.681, 8.551], [4.216, 7.323, 8.566], [9.616, 1.1, 8.561], [8.711, 5.75, 8.57], [-2.217, 10.878, 8.625], [3.173, 4.654, 8.612], [2.272, 9.321, 8.622], [7.786, 3.126, 8.65], [6.764, 7.76, 8.626], [-0.418, 1.542, 8.625], [-1.316, 6.209, 8.625], [2.825, 1.735, 9.47], [1.912, 6.389, 9.457], [7.268, 0.219, 9.487], [6.167, 4.862, 9.504], [5.505, 9.497, 9.457], [-1.712, 3.298, 9.467], [0.804, 4.427, 9.487], [-0.107, 9.111, 9.499], [5.312, 2.884, 9.491], [4.401, 7.519, 9.487], [9.806, 1.257, 9.489], [8.85, 5.947, 9.501], [-4.589, 10.663, 9.489], [0.337, 2.158, 8.664], [-0.56, 6.823, 8.663], [4.819, 0.611, 8.667], [3.926, 5.273, 8.647], [3.033, 9.928, 8.658], [8.548, 3.765, 8.616], [7.518, 8.377, 8.664], [7.407, 3.156, 9.645], [-2.598, 7.946, 9.466], [6.627, 3.435, 11.193]], "held_atoms": [0, 1, 2, 3, 4, 5, 6, 7, 8, 9, 10, 11, 12, 13, 14, 15, 16, 17, 18, 19, 20, 21, 22, 23, 24, 25, 26, 27, 28, 29, 30, 31, 32, 33, 34], "kicked_atoms": [155], "direction_of_the_kick": [0, 0, 1], "moves_of_over_0.2_Å_by_the_end_of_the_trial_at_6.084_eV": {"O 129": [0.06, -0.02, 0.25], "H 136": [-0.05, 0.19, 0.05], "H 141": [-0.19, 0.12, 0.04], "H 151": [0.03, 0.02, 0.22], "H 153": [0.15, -0.14, 0.19], "Cl 155": [0.04, -0.01, 2.54]}}, "notes_on_the_results": {"doubts": ["The Cl is an ion on the surface, by its Bader charge, and what leaves is taken to be neutral. Unless a proton moves, much of the threshold is the cost of moving an electron."]}, "run_times": ["r²SCAN relaxation in VASP (156 atoms): 675 s on 32 vCPUs (Intel Xeon).", "single point in VASP (r²SCAN), 8 runs (155 to 156 atoms): 124 to 467 s each on 32 vCPUs (AMD EPYC, Intel Xeon).", "single points of a free atom or molecule in VASP, in several spin states (r²SCAN) (1 atoms): 31 s on 16 vCPUs (AMD EPYC).", "a leg of a r²SCAN trajectory in VASP, 4 runs (156 atoms): 795 to 1,769 s each on 32 vCPUs (AMD EPYC, Intel Xeon).", "single points in VASP (r²SCAN, r²SCAN+rVV10, PBEsol, RPBE), 2 runs (155 to 156 atoms): 144 to 391 s each on 32 vCPUs (AMD EPYC).", "single points of a free atom or molecule in VASP, in several spin states (r²SCAN, r²SCAN+rVV10, PBEsol, RPBE) (1 atoms): 41 s on 16 vCPUs (AMD EPYC).", "r²SCAN single point in VASP, with Bader's charges by critic2 (156 atoms): 169 s on 32 vCPUs (AMD EPYC).", "single points in VASP (r²SCAN, HSE06), 2 runs (155 to 156 atoms): 811 to 994 s each on 32 vCPUs (AMD EPYC, Intel Xeon).", "single points of a free atom or molecule in VASP, in several spin states (r²SCAN, HSE06) (1 atoms): 42 s on 16 vCPUs (Intel Xeon)."]}